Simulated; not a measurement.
{"material": "amorphous SiO₂/largely crystalline HfO₂ with an oxide layer of 75% Lu and 25% Ho", "family": "dipole layers between amorphous silica and largely crystalline hafnia", "design": {"dopant": "Ho", "codopant": "Lu", "share": 75}, "added_cations_1e14_per_cm2": {"Ho": 1.81, "Lu": 5.44}, "method": "Learned potentials made this structure. NEP89 quenched the two films, and PET-MAD relaxed them, and then, with every mass set to 25 u, melted the middle of the stack at 5000 K, held it at 3200 K for 4.5 ps, cooled it to 1400 K in 9 ps and then to 100 K, and relaxed it. r²SCAN in our DFT code at 500 eV (PAW, Γ point, dipole correction) then relaxed it for up to 12 steps, towards 0.12 eV/Å. Atoms tagged 0 stayed where the potentials put them, and those tagged 2 moved as one body. The undoped stacks' and crystalline oxides' values were calculated beforehand in our DFT code, with the same PAW files. A threshold shift is the vacuum step of a blank, which is the same stack with a layer of HfO₂, less this stack's. The learned potential is poor for open 4f shells, so it melted Y in place of Ho, and only the DFT relaxation tells the two apart. There Ho is trivalent, with its 4f electrons held in the core, so their levels are left out of the gap.", "check_against_measurements": "This method missed its check: for six elements, differences between mean shifts were 0.32 V off, where 0.25 was allowed and predicting no change gives 0.44. That supports a large change's direction, and not its size. The other quantities are unchecked. No measured shift was compared for Ho. No measured shift was compared for Lu.", "limits": "There is no silicon channel, gate metal or fixed charge, and the layer was put at the interface by hand. The potentials have no explicit long-range electrostatics. PET-MAD's energies favour large dipoles more than r²SCAN's do, so it probably exaggerates differences between layers. The slab's free faces can set its gap. The melt's height is fixed by an assumed volume for each oxide, which the added thickness mostly repeats.", "note": "This is one small glass. Its step scatters from glass to glass by 0.6 to 1.2 V, depending on the layer, so only the mean of many is a prediction. A state's shares are as our DFT code divides it among the atoms, and another division would give other shares.", "caution": "Some of these results are doubtful; see the notes after them.", "zero_of_the_shifts": "The blank only adds HfO₂ to HfO₂, which should shift nothing, yet its vacuum step lies 0.26 ± 0.05 V from that of the stack with no layer, for an unknown cause. So the zero of these shifts is unsure by about that much, and those from the blank were mostly more negative than the measured ones. This layer's mean shift is negative from the blank and positive from the stack with no layer, so the calculation doesn't show which way it moves a threshold.", "threshold_shift_of_all_cells_V": {"mean": -0.136, "standard_error": 0.077, "cells": 128, "mean_from_the_stack_with_no_layer": 0.129}, "r2SCAN": {"vacuum_step_hafnia_less_silica_eV": -1.991, "slab_gap_eV": 3.948, "highest_filled_state_shares": {"O": 0.92, "Si": 0.01, "Hf": 0.01, "Lu": 0.05, "Ho": 0.0}, "lowest_empty_state_shares": {"O": 0.39, "Si": 0.0, "Hf": 0.6, "Lu": 0.0, "Ho": 0.0}, "threshold_shift_V": 0.846, "largest_force_left_eV_per_angstrom": 0.081, "dopants": {"Ho": {"effective_coordination_number": 5.19, "oxygen_bond_angstrom": 2.223, "share_of_its_oxygens_on_Si": 0.42, "share_of_its_oxygens_on_Hf": 0.58}, "Lu": {"effective_coordination_number": 5.15, "oxygen_bond_angstrom": 2.203, "share_of_its_oxygens_on_Si": 0.48, "share_of_its_oxygens_on_Hf": 0.59}}, "Si_O_Si_bridges": 41, "oxygens_on_one_Si": 14, "O_O_bonds": 0}, "structure_from_the_learned_potentials": {"cell_angstrom": [10.5, 10.5, 29.0], "elements": "O O O O O O O O O Si O O Si Si O Si Si Si O O O O O O O Si O O O O O Si O O O O O O O O O O Si Si Si O Si O O O Si O O O Si Si O O Si Si Si O Si O Si Si O O Si O Si Si O Hf O O Hf Hf Hf O O Hf Hf O O O O Hf O O O O Hf Hf Hf Hf Hf O O O O Hf Hf O O O Hf O Hf O O O Hf Hf O O Hf O O Hf O Hf O O O Hf Hf O O O O O O Hf O O O O O O O O O O O O O O Lu Ho O O O Lu Lu O Lu Lu Lu Ho O O O O", "tags": "01101110110101000101001000100111001000011100110111111101000100000100111121112212122111121122111111222112222212221121222222121221111122122212111111111111111111111111", "positions_angstrom": [[2.528, 2.356, 7.755], [2.574, 8.286, 10.924], [9.369, 0.363, 10.451], [9.384, 2.866, 5.482], [2.434, 2.927, 12.594], [10.189, 5.278, 12.356], [0.546, 1.052, 12.357], [5.701, 1.542, 8.14], [5.442, 1.924, 10.808], [1.599, 8.391, 9.677], [9.777, 0.232, 5.752], [10.469, 8.281, 10.222], [1.121, 2.605, 8.529], [8.646, 1.769, 10.762], [4.651, 5.591, 5.212], [5.046, 5.304, 8.366], [5.757, 1.38, 6.527], [10.206, 9.813, 9.59], [10.267, 6.33, 7.568], [9.666, 2.984, 11.023], [6.161, 8.542, 7.87], [0.676, 4.146, 8.372], [6.684, 7.897, 12.611], [8.3, 8.687, 6.2], [2.06, 7.514, 8.353], [2.782, 2.344, 6.136], [2.86, 0.343, 11.755], [6.246, 7.569, 5.427], [6.214, 5.723, 7.335], [7.455, 7.428, 9.808], [1.316, 9.977, 9.281], [9.238, 4.515, 11.291], [2.756, 3.814, 5.448], [6.211, 10.37, 6.053], [7.681, 2.278, 9.56], [10.495, 1.789, 7.687], [9.468, 9.701, 8.206], [2.093, 6.323, 6.043], [4.251, 1.66, 5.914], [4.125, 8.797, 12.88], [1.498, 2.16, 10.09], [7.743, 4.927, 11.711], [6.706, 8.83, 6.373], [8.045, 3.649, 6.068], [2.654, 9.265, 12.265], [7.754, 1.619, 12.092], [3.29, 5.213, 6.031], [9.735, 10.399, 14.602], [9.203, 5.821, 17.9], [4.924, 6.62, 9.302], [1.88, 1.689, 11.646], [5.552, 3.988, 9.184], [5.408, 8.919, 10.469], [1.624, 0.97, 14.838], [1.117, 7.121, 7.082], [6.149, 1.505, 12.202], [1.428, 1.684, 5.487], [7.371, 4.934, 5.24], [9.78, 4.975, 8.334], [8.784, 5.721, 16.282], [6.162, 5.963, 5.729], [6.855, 2.518, 6.092], [9.676, 9.382, 6.636], [8.59, 4.231, 7.508], [10.389, 1.69, 6.056], [6.005, 7.873, 9.339], [3.717, 4.89, 7.561], [0.492, 8.458, 6.39], [5.565, 8.906, 12.089], [9.413, 5.33, 9.857], [6.069, 2.473, 9.398], [0.256, 0.983, 13.958], [3.533, 9.107, 23.788], [2.618, 5.918, 16.074], [8.946, 7.023, 15.376], [1.273, 6.343, 14.794], [1.784, 2.706, 23.358], [1.784, 7.956, 23.355], [10.283, 9.456, 18.333], [7.036, 6.666, 23.724], [7.002, 0.29, 19.886], [3.533, 5.292, 22.257], [5.284, 7.955, 23.356], [5.063, 0.23, 17.948], [7.028, 2.886, 20.045], [5.255, 5.72, 18.002], [5.613, 8.403, 18.683], [0.037, 0.042, 22.257], [0.064, 0.166, 20.044], [0.222, 7.935, 19.615], [0.032, 3.857, 23.781], [5.282, 9.422, 21.968], [1.7, 1.442, 19.652], [6.729, 4.208, 18.401], [5.075, 6.764, 19.658], [2.21, 1.866, 16.539], [8.975, 6.809, 19.614], [1.684, 5.66, 17.866], [0.035, 6.668, 23.724], [3.535, 1.417, 23.73], [1.784, 4.171, 21.966], [5.373, 1.524, 19.599], [3.693, 9.215, 18.026], [8.786, 9.426, 21.964], [1.786, 1.444, 21.776], [8.787, 6.697, 21.77], [8.784, 2.704, 23.35], [0.035, 9.109, 23.782], [8.707, 1.765, 19.61], [7.031, 3.855, 23.777], [5.28, 1.443, 21.77], [7.035, 1.416, 23.721], [6.955, 9.821, 17.711], [1.777, 6.536, 19.66], [5.284, 6.694, 21.772], [8.84, 0.407, 17.967], [5.282, 2.705, 23.351], [8.783, 4.174, 21.963], [8.789, 1.446, 21.768], [0.033, 5.291, 22.256], [1.786, 6.693, 21.772], [7.034, 0.039, 22.255], [8.46, 3.132, 17.992], [3.534, 3.858, 23.783], [3.213, 8.01, 19.512], [7.033, 5.291, 22.255], [3.534, 0.04, 22.261], [0.028, 5.448, 20.122], [7.219, 5.226, 16.441], [0.642, 8.669, 16.818], [2.168, 3.831, 15.58], [3.565, 0.597, 20.152], [1.787, 9.42, 21.964], [8.785, 7.958, 23.352], [3.6, 7.721, 16.645], [3.534, 6.666, 23.727], [0.034, 1.416, 23.727], [5.281, 4.172, 21.961], [3.502, 5.527, 20.182], [7.034, 9.107, 23.781], [8.438, 8.433, 18.492], [10.483, 2.692, 19.807], [2.284, 2.846, 18.417], [7.026, 0.827, 16.22], [6.15, 8.874, 16.088], [4.325, 5.401, 15.084], [7.042, 5.786, 19.954], [9.702, 4.448, 15.847], [0.482, 4.346, 14.096], [8.881, 1.951, 16.046], [0.271, 2.093, 17.013], [4.031, 1.769, 15.615], [5.959, 10.429, 12.637], [3.88, 3.357, 14.2], [8.205, 6.949, 11.577], [5.596, 2.239, 13.511], [0.143, 8.357, 14.86], [5.66, 6.765, 16.14], [0.194, 3.977, 18.093], [5.459, 0.302, 14.964], [1.473, 8.971, 13.281], [2.104, 0.137, 17.977], [5.28, 2.954, 18.233], [10.016, 2.437, 14.205]]}, "structure_after_r2SCAN": {"cell_angstrom": [10.5, 10.5, 29.0], "elements": "O O O O O O O O O Si O O Si Si O Si Si Si O O O O O O O Si O O O O O Si O O O O O O O O O O Si Si Si O Si O O O Si O O O Si Si O O Si Si Si O Si O Si Si O O Si O Si Si O Hf O O Hf Hf Hf O O Hf Hf O O O O Hf O O O O Hf Hf Hf Hf Hf O O O O Hf Hf O O O Hf O Hf O O O Hf Hf O O Hf O O Hf O Hf O O O Hf Hf O O O O O O Hf O O O O O O O O O O O O O O Lu Ho O O O Lu Lu O Lu Lu Lu Ho O O O O", "tags": "01101110110101000101001000100111001000011100110111111101000100000100111121112212122111121122111111222112222212221121222222121221111122122212111111111111111111111111", "positions_angstrom": [[2.528, 2.356, 7.755], [2.631, 8.43, 10.858], [9.404, 0.462, 10.354], [9.384, 2.866, 5.482], [2.244, 3.117, 12.461], [9.826, 5.525, 12.237], [0.476, 1.1, 12.196], [5.701, 1.542, 8.14], [5.437, 1.848, 10.718], [1.634, 8.475, 9.617], [9.777, 0.232, 5.752], [10.552, 8.363, 10.189], [1.121, 2.605, 8.529], [8.659, 1.829, 10.731], [4.651, 5.591, 5.212], [5.046, 5.304, 8.366], [5.757, 1.38, 6.527], [10.247, 9.868, 9.555], [10.267, 6.33, 7.568], [9.59, 3.11, 11.074], [6.161, 8.542, 7.87], [0.676, 4.146, 8.372], [6.164, 7.77, 12.952], [8.3, 8.687, 6.2], [2.06, 7.514, 8.353], [2.782, 2.344, 6.136], [2.848, 0.514, 11.71], [6.246, 7.569, 5.427], [6.214, 5.723, 7.335], [7.4, 7.558, 10.156], [1.352, 10.056, 9.185], [8.982, 4.608, 11.184], [2.756, 3.814, 5.448], [6.211, 10.37, 6.053], [7.691, 2.36, 9.54], [10.495, 1.789, 7.687], [9.468, 9.701, 8.206], [2.093, 6.323, 6.043], [4.251, 1.66, 5.914], [3.926, 9.019, 12.958], [1.446, 2.215, 10.058], [7.468, 4.868, 11.667], [6.706, 8.83, 6.373], [8.045, 3.649, 6.068], [2.55, 9.443, 12.162], [7.749, 1.579, 12.035], [3.29, 5.213, 6.031], [9.542, 10.536, 14.373], [8.854, 6.19, 17.268], [4.978, 6.62, 9.322], [1.808, 1.791, 11.583], [5.53, 3.992, 9.194], [5.314, 8.909, 10.546], [1.496, 1.014, 14.651], [1.117, 7.121, 7.082], [6.146, 1.478, 12.11], [1.428, 1.684, 5.487], [7.371, 4.934, 5.24], [9.78, 4.975, 8.334], [8.5, 5.886, 15.663], [6.162, 5.963, 5.729], [6.855, 2.518, 6.092], [9.676, 9.382, 6.636], [8.59, 4.231, 7.508], [10.389, 1.69, 6.056], [6.028, 7.905, 9.407], [3.717, 4.89, 7.561], [0.492, 8.458, 6.39], [5.358, 8.937, 12.165], [9.219, 5.333, 9.765], [6.078, 2.489, 9.366], [0.136, 1.07, 13.778], [3.249, 9.424, 23.252], [2.462, 6.251, 15.641], [8.573, 7.093, 14.567], [1.068, 6.539, 14.383], [1.5, 3.023, 22.821], [1.501, 8.272, 22.819], [10.131, 9.768, 17.832], [6.752, 6.983, 23.188], [6.702, 0.642, 19.34], [3.249, 5.608, 21.721], [5.0, 8.271, 22.82], [4.74, 0.574, 17.362], [6.728, 3.21, 19.484], [5.132, 6.17, 17.383], [5.305, 8.85, 18.383], [-0.246, 0.358, 21.72], [-0.251, 0.47, 19.583], [-0.046, 8.24, 19.126], [-0.252, 4.174, 23.245], [4.999, 9.738, 21.432], [1.396, 1.719, 19.166], [6.465, 4.552, 17.834], [4.818, 7.078, 19.101], [2.04, 2.23, 16.155], [8.705, 7.114, 19.06], [1.461, 5.928, 17.375], [-0.249, 6.984, 23.188], [3.252, 1.734, 23.194], [1.501, 4.487, 21.43], [5.057, 1.884, 19.034], [3.435, 9.52, 17.551], [8.503, 9.742, 21.428], [1.502, 1.761, 21.24], [8.504, 7.013, 21.233], [8.5, 3.021, 22.814], [-0.249, 9.426, 23.245], [8.446, 2.099, 19.104], [6.748, 4.172, 23.241], [4.997, 1.759, 21.234], [6.752, 1.732, 23.184], [6.75, 10.122, 17.353], [1.514, 6.846, 19.138], [5.0, 7.01, 21.236], [8.668, 0.724, 17.503], [4.999, 3.022, 22.815], [8.5, 4.491, 21.426], [8.506, 1.762, 21.232], [-0.25, 5.607, 21.719], [1.503, 7.009, 21.236], [6.751, 0.356, 21.719], [8.23, 3.473, 17.494], [3.25, 4.175, 23.247], [2.924, 8.284, 18.987], [6.749, 5.608, 21.719], [3.25, 0.357, 21.725], [-0.268, 5.747, 19.555], [6.95, 5.378, 15.763], [0.375, 8.712, 16.404], [2.047, 4.108, 15.206], [3.298, 0.869, 19.622], [1.503, 9.736, 21.428], [8.502, 8.274, 22.816], [3.407, 8.07, 16.127], [3.25, 6.982, 23.191], [-0.249, 1.733, 23.191], [4.998, 4.489, 21.425], [3.25, 5.829, 19.643], [6.751, 9.424, 23.244], [8.2, 8.768, 18.035], [10.215, 3.011, 19.325], [2.141, 3.11, 18.034], [6.811, 1.136, 15.895], [6.0, 9.142, 15.756], [4.104, 5.706, 14.557], [6.777, 6.079, 19.427], [9.52, 4.664, 15.372], [0.435, 4.454, 13.705], [8.677, 2.199, 15.664], [0.087, 2.414, 16.635], [3.84, 2.139, 15.267], [5.945, 10.421, 12.623], [3.858, 3.651, 13.845], [7.887, 6.875, 12.06], [5.529, 2.322, 13.319], [-0.109, 8.465, 14.448], [5.551, 7.105, 15.314], [-0.084, 4.326, 17.615], [5.175, 0.558, 14.798], [1.271, 9.152, 13.032], [1.706, 0.312, 17.584], [4.983, 3.344, 17.69], [9.956, 2.558, 13.932]]}, "notes_on_the_results": {"known_limit": "Where our DFT code holds a lanthanide's 4f shell in the core, it uses pslibrary's PAW files with an added f projector. That projector was set by agreement with VASP, so a repeat in VASP isn't wholly independent. "}, "run_times": ["melt and quench of 2 cells with the learned potential PET-MAD, 64 runs (164 atoms): 2,231 to 6,120 s each on 4 vCPUs (AMD EPYC, Intel Xeon).", "r²SCAN relaxation in our DFT code, 128 runs (164 atoms): 119 to 1,340 s each on 16 vCPUs (AMD EPYC, Intel Xeon).", "HSE06 single point in our DFT code, 4 runs (164 atoms): 562 to 1,025 s each on 16 vCPUs (AMD EPYC, Intel Xeon)."]}